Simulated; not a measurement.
{"series": "V adatoms on faces of Al", "what_changes": "the face", "about": "These values are gathered from the members' own records, and the series may have further members that aren't given here. A pair of members is compared in the methods that have both. The methods disagree on it if two put it in opposite orders, each by more than any stated margin, and it's otherwise too close to tell if one is within that margin. Signs are counted likewise. A percentage is null where the mean size is within the margin. Agreement between methods doesn't show that they're right.", "quantities": [{"quantity": "barrier for hopping, in the easiest direction, in eV", "methods_and_checks": ["Plane-wave PAW in the DFT code. Sites and paths were searched on a learned potential that was corrected to each member's first method, and were converged in every semilocal one, while any hybrid's values are single points. A barrier for hopping is the highest saddle on the lowest route that was found from the adatom's lowest site to a copy of it, less that site's energy. On flat faces, mostly of metals, r²SCAN+rVV10's barriers have a median error of 26% against 87 measurements, which misses our mark of 20%."], "members": [{"member": "Al(100)", "r²SCAN+rVV10": 0.848, "PBEsol": 0.863, "RPBE": 0.798}, {"member": "Al(110)", "note": "Its own record lists a doubt, and the adatom is only metastable on the surface. A rearranged structure has an adsorption energy of -4.83 eV in r²SCAN+rVV10.", "r²SCAN+rVV10": 0.392}, {"member": "Al(111)", "r²SCAN+rVV10": 0.053, "PBEsol": 0.11, "RPBE": 0.082}], "agreement": {"margin": 0.02, "all methods": {"on_each_member's_sign": {"agree": 2, "disagree": 0}, "on_each_pair's_order": {"agree": 1, "disagree": 0}}, "PBEsol against r²SCAN+rVV10": {"on_each_member's_sign": {"agree": 2, "disagree": 0}, "on_each_pair's_order": {"agree": 1, "disagree": 0}, "mean_difference": 0.036, "mean_absolute_difference_as_percent_of_the_mean_size": 8.0, "mean_absolute_difference_in_changes_between_members_as_percent_of_their_mean_size": 5.3}, "RPBE against r²SCAN+rVV10": {"on_each_member's_sign": {"agree": 2, "disagree": 0}, "on_each_pair's_order": {"agree": 1, "disagree": 0}, "mean_difference": -0.0105, "mean_absolute_difference_as_percent_of_the_mean_size": 8.8, "mean_absolute_difference_in_changes_between_members_as_percent_of_their_mean_size": 9.9}}}, {"quantity": "barrier for exchange with a surface atom, in eV", "methods_and_checks": ["Plane-wave PAW in the DFT code. Sites and paths were searched on a learned potential that was corrected to each member's first method, and were converged in every semilocal one, while any hybrid's values are single points. In an exchange the adatom takes a surface atom's place, and that atom becomes the adatom. On flat faces, mostly of metals, r²SCAN+rVV10's barriers have a median error of 26% against 87 measurements, which misses our mark of 20%."], "members": [{"member": "Al(100)", "r²SCAN+rVV10": 0.46, "PBEsol": 0.156, "RPBE": 0.199}, {"member": "Al(110)", "note": "Its own record lists a doubt, and the adatom is only metastable on the surface. A rearranged structure has an adsorption energy of -4.83 eV in r²SCAN+rVV10.", "r²SCAN+rVV10": 0.173, "PBEsol": 0.144, "RPBE": 0.155}], "agreement": {"margin": 0.02, "all methods": {"on_each_member's_sign": {"agree": 2, "disagree": 0}, "on_each_pair's_order": {"agree": 0, "disagree": 0, "too_close_to_tell": 1}}, "PBEsol against r²SCAN+rVV10": {"on_each_member's_sign": {"agree": 2, "disagree": 0}, "on_each_pair's_order": {"agree": 0, "disagree": 0, "too_close_to_tell": 1}, "mean_difference": -0.167, "mean_absolute_difference_as_percent_of_the_mean_size": 52.6, "mean_absolute_difference_in_changes_between_members_as_percent_of_their_mean_size": 95.8}, "RPBE against r²SCAN+rVV10": {"on_each_member's_sign": {"agree": 2, "disagree": 0}, "on_each_pair's_order": {"agree": 1, "disagree": 0}, "mean_difference": -0.14, "mean_absolute_difference_as_percent_of_the_mean_size": 44.1, "mean_absolute_difference_in_changes_between_members_as_percent_of_their_mean_size": 84.7}}}, {"quantity": "adsorption energy, in eV", "methods_and_checks": ["Plane-wave PAW in the DFT code. Sites and paths were searched on a learned potential that was corrected to each member's first method, and were converged in every semilocal one, while any hybrid's values are single points. An adsorption energy is from the clean slab and the free atom, and is negative where the atom binds. Against 26 measured adsorption energies of metal atoms, nearly all on metals, r²SCAN+rVV10's median error is 26% (0.53 eV; always guessing the measured median gives 15%), and it binds too strongly in 21. That misses our mark of 10%."], "members": [{"member": "Al(100)", "r²SCAN+rVV10": -3.402, "PBEsol": -3.942, "RPBE": -3.315}, {"member": "Al(110)", "note": "Its own record lists a doubt, and the adatom is only metastable on the surface. A rearranged structure has an adsorption energy of -4.83 eV in r²SCAN+rVV10.", "r²SCAN+rVV10": -3.822, "PBEsol": -4.507, "RPBE": -3.726}, {"member": "Al(111)", "r²SCAN+rVV10": -2.748, "PBEsol": -3.315, "RPBE": -2.686}], "agreement": {"margin": 0.02, "all methods": {"on_each_member's_sign": {"agree": 3, "disagree": 0}, "on_each_pair's_order": {"agree": 3, "disagree": 0}}, "PBEsol against r²SCAN+rVV10": {"on_each_member's_sign": {"agree": 3, "disagree": 0}, "on_each_pair's_order": {"agree": 3, "disagree": 0}, "mean_difference": -0.597, "mean_absolute_difference_as_percent_of_the_mean_size": 18.0, "mean_absolute_difference_in_changes_between_members_as_percent_of_their_mean_size": 13.5}, "RPBE against r²SCAN+rVV10": {"on_each_member's_sign": {"agree": 3, "disagree": 0}, "on_each_pair's_order": {"agree": 3, "disagree": 0}, "mean_difference": 0.0817, "mean_absolute_difference_as_percent_of_the_mean_size": 2.5, "mean_absolute_difference_in_changes_between_members_as_percent_of_their_mean_size": 3.2}}}]}